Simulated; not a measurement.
{"fragment": "CH3N(CH3)CH2C(CH3)O", "formula": "C5H11NO", "face": "NiAl(100)", "about": "Part of a network of reactions for the thermal atomic layer deposition of NiAl on itself. The slab was cut from the crystal at rev-vdW-DF2's lattice (a = 2.881 Å), and is 8.6 Å thick, with its lowest 57% of atoms held and Al outermost. In rev-vdW-DF2 its surface energy is 26% above that of the lowest face that was tried, (110), at chemical potentials midway between those of the film's equilibria with its two neighbouring solids. In rev-vdW-DF2's tests of this slab with Cl, CO and an adatom, a finer k-mesh than the energies' moved an energy of adsorption by up to 0.02 eV (1.4%), a wider cell (where the site was the same) by 0.007 eV (0.4%), and more held layers by 0.03 eV (1.9%), where the percentages are of those energies' mean size.", "method": "Plane-wave PAW DFT. rev-vdW-DF2 made the structures and vibrations, from starts that learned potentials proposed, and r²SCAN+rVV10, optB88-vdW and RPBE are single points on those structures. optB88-vdW is close kin to rev-vdW-DF2, so their agreement shows little, and RPBE has no dispersion, so it binds large fragments too weakly. A star marks what is adsorbed. Each fragment is alone in its cell on a clean face, where a film that grows is crowded and rough. Energies are electronic, with no zero-point energy unless they say so. The slab is Al48Ni36, with its lowest 48 atoms held, in a cell of 1.00 nm² by 25 Å, with a dipole correction. Its k-mesh is 2×2 shifted for structures and 3×3 shifted for energies, which are extrapolated from a Gaussian smearing of 0.2 eV. Each energy had a search for lower electronic states. rev-vdW-DF2's also tested for a magnet, and the other methods have spin only where it found one. Free molecules and solids were relaxed in rev-vdW-DF2 too, in cells and meshes of their own, and each method has one cutoff for them and the slab. Atoms count as bonded within 1.22 times the sum of their covalent radii plus 0.1 Å, and hollows of different stacking aren't told apart. Wavenumbers are with the slab held still, so by the reduced mass the stretch of a bond to one of its atoms is too low, by up to about half where that atom is much the lighter.", "search": "The learned potential PET-MAD relaxed 112 starts, which were made by docking it at random sites. It then tried 96 changes to the lowest. Another learned potential relaxed 144 more starts. DFT relaxed 3 of the proposed structures.", "known_errors": ["Against 9 binding energies of H, O and small molecules on Ru, Rh and Ir, derived from measurements, the mean absolute error was 0.33 eV (29% of the mean size) in rev-vdW-DF2, 0.49 (43%) in r²SCAN+rVV10, 0.33 (29%) in optB88-vdW and 0.29 (25%) in RPBE. In rev-vdW-DF2, all of them were too strong. RPBE's error is mostly that of NH₃ and two alkanes, which it binds too weakly or not at all. In rev-vdW-DF2, 7 differences between them of over 0.2 eV (0.61 on average) were 25% off, and 100% had the right sign. So rev-vdW-DF2 missed our pass mark (0.2 eV and 25%, with differences under 50% off and 85% right in sign). Trends between faces are barely tested. No measured case had a halogen, a precursor or a large ligand, or was on Mo or a compound.", "A random 75 early fragments were searched again, about three times as hard and from another seed. In rev-vdW-DF2 that found a state over 0.1 eV lower (3% of a mean formation energy) in 6 of them, by at most 0.8 eV. The larger ones among them had had about 50 to 65 starts on PET-MAD, where later ones have 112."], "first_starts_that_became_something_else_on_PET-MAD": {"CH3C(CH2)O* + N(CH3)2*": 1}, "adsorption_energy_eV": {"reaction": "CH3N(CH3)CH2C(CH3)O(g) → CH3N(CH3)CH2C(CH3)O*", "rev-vdW-DF2": -3.38, "r²SCAN+rVV10": -3.63, "optB88-vdW": -3.51, "RPBE": -1.82, "range": "1.81 eV, 59% of their mean size (0.25 eV without RPBE)", "signs": "agree"}, "formation_energy_eV": {"reaction": "5 CH4(g) + H2O(g) + NH3(g) → CH3N(CH3)CH2C(CH3)O* + 7 H2(g)", "rev-vdW-DF2": 2.05, "r²SCAN+rVV10": 2.48, "optB88-vdW": 1.83, "RPBE": 4.55, "range": "2.72 eV, 100% of their mean size (0.65 eV without RPBE)", "signs": "agree"}, "desorption": {"about": "Whole, by detailed balance with an ideal gas, assuming that every collision sticks with no barrier, on 15 sites a nm². It may react sooner. The adsorbate's atoms vibrate harmonically on a rigid slab, with imaginary modes and those under 50 cm⁻¹ raised to that, which understates the entropy of what is loosely bound.", "°C": [200, 300, 400], "rev-vdW-DF2_zero_point_change_on_adsorbing_eV": 0.06, "free_energy_of_adsorption_at_10_Pa_eV": {"rev-vdW-DF2": [-1.75, -1.42, -1.09], "r²SCAN+rVV10": [-2.01, -1.68, -1.35], "optB88-vdW": [-1.89, -1.56, -1.23], "RPBE": [-0.2, 0.13, 0.46]}, "log10_rate_constant_per_s": {"rev-vdW-DF2": [-14.8, -8.6, -4.4], "r²SCAN+rVV10": [-17.5, -10.9, -6.3], "optB88-vdW": [-16.2, -9.8, -5.4], "RPBE": [1.8, 5.0, 7.3], "range": [19.3, 15.9, 13.6], "range_without_RPBE": [2.7, 2.3, 1.9]}}, "in_rev-vdW-DF2": {"bonded": "C to 1 Al; O to 1 Al; N to 1 Al", "bonds_to_the_slab_Å": {"C5–Al(s)": [2.06], "O6–Al(s)": [1.79], "N10–Al(s)": [2.14]}, "own_bonds_Å": {"C1–C5": 1.53, "C5–O6": 1.45, "C5–C7": 1.53, "C7–N10": 1.51, "N10–C11": 1.49, "N10–C15": 1.49}, "bader_charge_e": -1.67, "bader_charges_e": {"C1": 0.01, "C5": -0.09, "O6": -1.31, "C7": 0.26, "N10": -1.11, "C11": 0.25, "C15": 0.27}, "work_function_eV": {"clean": 4.22, "with_it": 3.47}, "largest_move_of_a_slab_atom_Å": 0.17, "wavenumbers_cm-1": "78 96 129 164 190 212 226 260 269 286 310 328 371 410 460 518 540 599 812 831 898 931 957 975 1010 1068 1077 1119 1133 1166 1201 1287 1331 1349 1373 1401 1406 1411 1419 1431 1433 1438 1454 2838 2882 2909 2912 2939 2960 2975 2977 2989 3005 3017", "poses_and_their_eV_above_it_on_the_structures_mesh": [["C to 1 Al; O to 1 Al; N to 1 Al", 0.0], ["C to 1 Al; O to 1 Al; N to 1 Al", 0.05], ["C to 1 Al; O to 2 Al; N to 1 Al", 0.18]], "structure_Å": "C1 0.00 0.00 2.84; H2 0.99 -0.12 2.37; H3 0.16 0.48 3.83; H4 -0.42 -1.01 3.01; C5 -0.91 0.87 1.97; O6 -0.28 2.16 1.80; C7 -2.23 0.95 2.75; H8 -2.65 -0.07 2.78; H9 -2.04 1.27 3.80; N10 -3.33 1.86 2.24; C11 -3.03 3.24 2.71; H12 -2.03 3.53 2.36; H13 -3.01 3.25 3.81; H14 -3.80 3.93 2.35; C15 -4.59 1.44 2.92; H16 -4.87 0.43 2.59; H17 -5.40 2.14 2.65; H18 -4.44 1.45 4.01; Al(s) -1.21 0.12 0.07; Al(s) 0.28 2.53 0.15; Al(s) -3.57 1.78 0.12"}, "run_times": ["a search for a fragment's poses with the learned potential PET-MAD (102 atoms): 610 s on 16 vCPUs (AMD EPYC).", "relaxations with a learned potential, and not DFT (102 atoms): 21 s on one shared H100.", "rev-vdW-DF2 relaxation of a slab, 4 runs (84 to 102 atoms): 53 to 74 s each on 16 vCPUs (AMD EPYC, Intel Xeon).", "rev-vdW-DF2 single point on a slab, with a search for lower electronic states, 3 runs (84 to 102 atoms): 25 to 516 s each on 16 vCPUs (AMD EPYC, Intel Xeon).", "r²SCAN+rVV10 single point on a slab, with a search for lower electronic states, 2 runs (84 to 102 atoms): 214 to 255 s each on 16 vCPUs (Intel Xeon).", "optB88-vdW single point on a slab, with a search for lower electronic states, 2 runs (84 to 102 atoms): 37 to 97 s each on 16 vCPUs (AMD EPYC, Intel Xeon).", "RPBE single point on a slab, with a search for lower electronic states, 2 runs (84 to 102 atoms): 58 to 74 s each on 16 vCPUs (Intel Xeon).", "rev-vdW-DF2 force constants of an adsorbate by finite differences in the DFT code, 3 runs (102 atoms): 585 to 1,817 s each on 16 vCPUs (AMD EPYC, Intel Xeon)."]}